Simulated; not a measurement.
{"formula": "Ba2InSbO6", "space_group": "Fm-3m", "property": "lattice thermal conductivity", "of": {"temperature_K": 600}, "method": {"name": "the phonons' Boltzmann equation with three-phonon, four-phonon and isotope scattering, and wave-like tunnelling between branches, on forces from r²SCAN", "program": "The DFT code, phono3py 4.13 and FourPhonon 1.3, with our own scripts for the force constants", "known_error": "In our test of r²SCAN near 300 K on 7 crystals with such strongly damped phonons, it was typically a factor of 1.4 from the measured value, and mostly too low."}, "notes": ["The crystal is taken as perfectly ordered, and any mixing of its elements on one kind of site, as in a solid solution, would usually lower the conductivity, and greatly if their masses differ widely.", "The conductivity is a mean over directions, for the perfect lattice as it is at 0 K, whether or not that survives to this temperature.", "The force constants were fitted to the forces in 52 randomly displaced supercells, with Born charges found by perturbation theory with r²SCAN.", "The strongest bonds set the cubic forces' share, which says little of a loosely held atom.", "The carriers' medians are weighted by the heat that each mode carries, and that of the free path needn't be the product of the other two. These medians follow whichever modes still carry the heat, so more scattering can raise them.", "Branches are counted from the lowest at each wavevector.", "The phonons' mesh has 729 wavevectors, and a listed mode's share of the heat is that of all its equivalent wavevectors together. The modes nearest Γ also stand for the longer waves that the mesh misses, so their shares, and those of the lowest frequencies, depend on the mesh. The four-phonon rates are sampled at random, so the lifetime and share of a mode that is scattered mostly that way can be far off.", "Tunnelling between branches is in the conductivity, and is left out of the shares of the heat and of the medians.", "The grains' walls are taken to scatter every phonon.", "Wavevectors q are in the reciprocal axes of the conventional cell.", "The values leave out spin–orbit coupling.", "The remaining notes are on the crystal's structure and ground state.", "The gap of an oxide of Zn, Cd, In or tetravalent Sn in r²SCAN is often half the real one."], "caution": "Some of these results are doubtful; see the notes after them.", "structure": {"cell": {"a": 8.291}, "sites": [["Ba", "8c", 0.25, 0.25, 0.25], ["In", "4a", 0, 0, 0], ["Sb", "4b", 0.5, 0.5, 0.5], ["O", "24e", 0.26, 0, 0]], "relaxed_in": "r²SCAN", "starting_structure": "a calculated one from the Materials Cloud three-dimensional crystals database, as copied in the data set Massive Atomic Diversity"}, "values": {"conductivity_W_per_m_K": 2.5, "isotopically_pure_conductivity_W_per_m_K": 2.5, "conductivity_in_100_nm_grains_W_per_m_K": 2.3, "frequency_below_which_heat_is_carried_in_100_nm_grains_cm-1": {"50%": 103, "90%": 519}, "percent_of_heat_by_the_lowest_three_branches_in_100_nm_grains": 46, "lattice_thermal_diffusivity_mm2_per_s": 0.92, "isochoric_heat_capacity_MJ_per_m3_K": 2.75, "heat_carriers": {"median_free_path_nm": 3.9, "median_speed_km_per_s": 3.0, "median_lifetime_ps": 1.9, "percent_of_heat_capacity_that_carries_half_the_heat": 2.7}, "frequency_below_which_heat_is_carried_cm-1": {"50%": 84, "90%": 388}, "percent_of_heat_by_frequency_cm-1": {"0 to 100": 55, "100 to 200": 28, "200 to 300": 5, "300 to 400": 2, "400 to 500": 0, "500 to 600": 7, "over 600": 2}, "percent_of_heat_by_branch": {"1": 17, "2": 18, "3": 18, "4": 3, "5": 1, "6": 1, "7 to 30": 42}, "modes_that_carry_the_most_heat": [{"branch": 3, "at": "q = (1/9, 1/9, 1/9)", "equivalent_wavevectors": 8, "frequency_cm-1": 47, "speed_km_per_s": 5.9, "lifetime_ps": 9.5, "percent_of_heat": 9.3}, {"branch": 3, "at": "q = (2/9, 0, 0)", "equivalent_wavevectors": 6, "frequency_cm-1": 53, "speed_km_per_s": 5.6, "lifetime_ps": 9.2, "percent_of_heat": 5.7}, {"branch": 1, "at": "q = (1/9, 1/9, 1/9)", "equivalent_wavevectors": 8, "frequency_cm-1": 27, "speed_km_per_s": 3.4, "lifetime_ps": 9.1, "percent_of_heat": 2.9}, {"branch": 2, "at": "q = (1/9, 1/9, 1/9)", "equivalent_wavevectors": 8, "frequency_cm-1": 27, "speed_km_per_s": 3.4, "lifetime_ps": 9.1, "percent_of_heat": 2.9}, {"branch": 1, "at": "q = (2/9, 0, 0)", "equivalent_wavevectors": 6, "frequency_cm-1": 31, "speed_km_per_s": 3.4, "lifetime_ps": 11, "percent_of_heat": 2.5}, {"branch": 2, "at": "q = (2/9, 0, 0)", "equivalent_wavevectors": 6, "frequency_cm-1": 31, "speed_km_per_s": 3.4, "lifetime_ps": 11, "percent_of_heat": 2.5}, {"branch": 1, "at": "q = (1/3, 1/9, 1/9)", "equivalent_wavevectors": 24, "frequency_cm-1": 50, "speed_km_per_s": 3.0, "lifetime_ps": 4.6, "percent_of_heat": 2.4}, {"branch": 2, "at": "q = (1/3, 1/9, 1/9)", "equivalent_wavevectors": 24, "frequency_cm-1": 50, "speed_km_per_s": 3.0, "lifetime_ps": 4.1, "percent_of_heat": 2.3}], "heat_capacity_weighted_anharmonic_linewidth_percent_of_frequency": 6.6, "that_linewidth_without_four_phonon_scattering_percent": 4.2, "cubic_forces_at_classical_thermal_displacements_percent_of_harmonic": 22, "four_phonon_percent_of_heat_carrying_phonons_scattering": 26, "tunnelling_percent_of_conductivity": 19}, "ground_state": {"method": "r²SCAN", "program": "dft", "energy_above_hull_meV_per_atom": 0, "magnetic_order": "none"}, "notes_on_the_results": {"notes": ["The conductivity would be 48% higher without four-phonon scattering, and 2% lower in the relaxation-time approximation.", "Our own correction for the longest sound waves, which phono3py's mesh samples poorly, gives 10% of the conductivity.", "Tunnelling isn't calculated again for the mean values without four-phonon scattering, with one isotope of each element and in grains, but is held at 0.47 W/(m K).", "By the fitted force constants, the lowest optical mode at Γ is 53 cm⁻¹, with 100% of its kinetic energy on O; and the lowest mode of the waves that double the cell, at X, is 90 cm⁻¹, moving the atoms mostly along the wavevector, with 100% of its kinetic energy on Ba.", "At 600 K its phonons are strongly damped. Heat then also shifts their frequencies, which is left out, and can change the value by a third or more.", "A separate calculation of its harmonic spectrum, by frozen waves, found no imaginary mode at its own wavevectors."]}, "run_times": {"this_property": ["Drawing of randomly displaced supercells: 1 s on 4 vCPUs (AMD EPYC).", "r²SCAN single point, 30 runs: from 8 s (50 atoms, 9 k-points) to 15 s (30 atoms, 36 k-points) on 16 vCPUs (AMD EPYC), summing to 5.2 min.", "r²SCAN single point, 26 runs: from 11 s (30 atoms, 12 k-points) to 21 s (40 atoms, 12 k-points) on 4 vCPUs (AMD EPYC), summing to 7.7 min.", "r²SCAN DFPT permittivity and Born charges with their ground state (10 atoms, 5×5×5 k-mesh, further k-points of its own for the field's response): 22 s on 4 vCPUs (AMD EPYC 9R45).", "phono3py and FourPhonon, phonon Boltzmann transport with three-phonon scattering and randomly sampled four-phonon processes, after a fit of force constants to given forces (10 atoms, 729 three-phonon q-points): 51 s on 16 vCPUs (AMD EPYC).", "Together these used 2.1 vCPU-hours."]}}